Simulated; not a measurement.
{"formula": "Co3IrPt4", "space_group": "Pmma", "property": "orbital make-up of the electronic states", "method": {"name": "r²SCAN, with Löwdin's projections of the states", "program": "our DFT code", "known_error": "In our tests on 61 crystals, our DFT code and VASP agreed within 0.05 eV on a centre and 1 point on a share nine times in ten, but another choice of orbitals often changes a share by 10 to 60% of itself, and typically moves a centre by 0.1 eV, or by 0.3 for an early metal's d and 0.7 for a metal's p."}, "notes": ["Our DFT code projects the states on free atoms' orbitals, made orthogonal by Löwdin's method, and our own script averages over energy, so counts and shares are approximate.", "A shell's centre is the mean energy of the middle 80% of its filled states, over all its element's atoms, and its marks are the means around their 10% and 90% points. Its count includes its share of the bonds, so a formally empty shell has one too.", "Energies are from the Fermi level, and states are counted down to −12 eV. A shell may have gaps between its marks, so its centre is a mean and needn't be a level. Weight in a distant band can pull a mark far out, and the centre too.", "Densities of states are of both spins, and are converged to about 5%, except beside narrow peaks and in dips. Those at the Fermi level are averaged over about 0.1 eV, so beside a steep edge they take in its tail.", "The rest of the states lies in shells that aren't named, such as most elements' outer s, or in no orbital, as between the atoms. Most metals' empty p shells aren't projected on, so their neighbours' counts and shares take in part of that weight.", "These states are calculated without spin–orbit coupling, which would split Ir 5d and Pt 5d.", "The remaining notes are on the crystal's structure and ground state.", "r²SCAN puts the magnetic metals Cr, Fe and Co too low in energy beside many of their compounds, so one that has been made can seem unstable, most of all where that element is among its competing phases.", "r²SCAN can give a metal moments that are too large, or that the real one lacks, and can choose the wrong order."], "structure": {"cell": {"a": 8.809, "b": 5.357, "c": 4.695}, "sites": [["Co", "2a", 0, 0, 0], ["Co", "2e", 0.25, 0, 0.3282], ["Co", "2f", 0.25, 0.5, 0.3206], ["Ir", "2b", 0, 0.5, 0], ["Pt", "4h", 0, 0.2472, 0.5], ["Pt", "4k", 0.25, 0.2502, 0.8348]], "relaxed_in": "r²SCAN", "starting_structure": "a calculated one from the Alexandria database"}, "values": {"filled_shells": {"Co 3d": {"electrons_per_atom": 7.6, "centre_eV": -2.92, "lower_mark_eV": -5.3, "upper_mark_eV": -0.8}, "Ir 5d": {"electrons_per_atom": 8.0, "centre_eV": -3.52, "lower_mark_eV": -6.5, "upper_mark_eV": -0.7}, "Pt 5d": {"electrons_per_atom": 9.0, "centre_eV": -3.95, "lower_mark_eV": -6.4, "upper_mark_eV": -1.3}}, "states_at_the_fermi_level_per_eV_per_atom": 0.79, "mean_states_per_eV_per_atom_in_ranges_from_the_fermi_level": {"−1.5 to 0 eV": 1.03, "−0.3 to 0 eV": 0.67, "0 to 0.3 eV": 0.96, "0 to 1.5 eV": 0.93}, "shares_at_the_fermi_level_percent": {"Co 3d": 44, "Pt 5d": 28, "Ir 5d": 19, "the rest": 9}, "states_at_the_fermi_level_per_eV_per_atom_of_its_element": {"Co 3d": 0.92, "Ir 5d": 1.22, "Pt 5d": 0.44}}, "ground_state": {"method": "r²SCAN", "program": "our DFT code", "energy_above_hull_meV_per_atom": 57, "magnetic_order": "ferromagnetic"}, "notes_on_the_results": {"notes": ["Within 1.5 eV of the Fermi level the density of states, per eV and atom and averaged over about 0.1 eV, is highest (1.44) at −1.30 eV. Within 1.5 eV of the Fermi level it is lowest (0.35) at the upper end of that range."]}, "run_times": {"this_property": ["Our DFT code, r²SCAN single point with density of states (16 atoms, 224 k-points, 1,344-point k-mesh for the density of states, spin-polarised): 3.9 min on 16 vCPUs (Intel Xeon)."]}}